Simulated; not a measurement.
{"formula": "CsHg2InCl4", "space_group": "P1", "property": "spin–orbit splittings at the band edges", "method": {"name": "r²SCAN with spin–orbit coupling", "program": "dft", "known_error": "In our tests on 11 semiconductors with no atom heavier than tellurium, r²SCAN's split-off energies were typically 5% under the measured ones (in Carrier and Wei, arXiv:cond-mat/0403409), while its gaps are usually too narrow, and its spin splittings have had only one test against measurement (Sakano et al., arXiv:1205.3005)."}, "notes": ["The bands, and so the gap, were made self-consistent with spin–orbit coupling, with no atom moved.", "Coordinates of k are in the reciprocal axes of the conventional cell.", "The remaining notes are on the crystal's structure and ground state.", "The gap of a halide in r²SCAN+rVV10 is typically 25 to 35% too narrow, by our tests."], "caution": "The crystal's structure or ground state is in some doubt; see the notes after the results.", "structure": {"cell": {"a": 6.214, "b": 6.649, "c": 6.528, "alpha": 100.96, "beta": 101.24, "gamma": 97.21}, "sites": [["Cs", "1a", 0, 0, 0], ["Hg", "1a", 0.1387, 0.5961, 0.3316], ["Hg", "1a", 0.6757, 0.8081, 0.4154], ["In", "1a", 0.5166, 0.3927, 0.8202], ["Cl", "1a", 0.2536, 0.1324, 0.5622], ["Cl", "1a", 0.4319, 0.7347, 0.8704], ["Cl", "1a", 0.5551, 0.2713, 0.1447], ["Cl", "1a", 0.8746, 0.4277, 0.7417]], "relaxed_in": "r²SCAN+rVV10", "starting_structure": "a calculated one from the Alexandria database"}, "values": {"r²SCAN_gap_without_the_coupling_eV": 2.51, "r²SCAN_gap_with_the_coupling_eV": 2.48, "valence_top_at": "Γ", "conduction_bottom_at": "near k = (0.19, 0.33, −0.01)", "valence_spin_splitting_meV": 0, "valence_spin_splitting_coefficient_α_eV_Å": "under 0.05", "conduction_spin_splitting_meV": 14}, "ground_state": {"method": "r²SCAN+rVV10", "program": "dft", "energy_above_hull_meV_per_atom": 134, "magnetic_order": "none"}, "notes_on_the_results": {"notes": ["Without the coupling, neither edge is a threefold level that lies clear of the other bands, so no split-off energy is given.", "Spins at the valence edge: the band's two branches lie within 1 meV of each other. Near Γ they have no splitting that is linear in k, or one with a coefficient under 0.05 eV Å. The fit gives about 0.024, which is too small to be resolved here.", "Spins at the conduction edge: the band's two branches lie 14 meV apart, with their spins roughly along [0 1 2]. The edge is a valley away from the k-points at which time reversal makes them meet, so it has no linear coefficient. Of such points the band comes nearest to the edge at the zone-boundary point k = (0, 0, 0.5), 60 meV higher, near which its branches part by 2αk, with α of 0.10 eV Å roughly along [3 3 1], under 0.05 roughly along [3 −3 −2], and next to nothing at right angles to both.", "The remaining notes are on the crystal's structure and ground state.", "The crystal's relaxation moved far from the starting structure."]}, "run_times": {"this_property": ["r²SCAN single point (8 atoms, 48 k-points): 28 s on 4 vCPUs (Intel Xeon).", "r²SCAN single point (8 atoms, 168 k-points): 17 s on 16 vCPUs (Intel Xeon).", "r²SCAN single point with band energies (8 atoms, 48 k-points, bands at 155 k-points): 24 s on 16 vCPUs (Intel Xeon).", "r²SCAN single point with band energies, 3 runs (8 atoms, 48 k-points): from 18 s (bands at 51 k-points) to 27 s (bands at 15 k-points) on 4 vCPUs (Intel Xeon), summing to 70 s.", "r²SCAN+SOC single point with band energies (8 atoms, 48 k-points, with a search for the band edges over many further k-points): 49 s on 16 vCPUs (Intel Xeon).", "Together these used 31 vCPU-minutes."]}}